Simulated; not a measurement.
{"formula": "NaMgF3", "space_group": "Pnma", "property": "the elastic constants, and the bulk, shear and Young's moduli", "method": {"name": "small strains, starting from the crystal as relaxed in vdW-DF2", "program": "VASP 6.6.1", "run_in": "vdW-DF2", "as_run": ["VASP strained the relaxed crystal, in vdW-DF2."], "in_general": "The cell is strained slightly along each independent direction, its atoms are relaxed, and the elastic constants are read from the stresses, in the ground state's own method and magnetic order. The moduli are Hill's means for a dense polycrystal at 0 K. They say how a perfect crystal gives at first, and nothing of when it yields or breaks. Our DFT code, VASP or ABINIT gives the forces and stresses, and our own scripts fit the constants to them. Outside our DFT code they also relax the atoms, and they correct VASP's stress for its cutoff."}, "notes": ["VASP strained the relaxed crystal, in vdW-DF2."], "structure": {"cell": {"a": 5.579, "b": 7.774, "c": 5.418}, "sites": [["Na", "4c", 0.0491, 0.25, 0.4872], ["Mg", "4a", 0, 0, 0], ["F", "4c", 0.4675, 0.25, 0.5973], ["F", "8d", 0.2039, 0.5509, 0.7008]], "relaxed_in": "vdW-DF2", "starting_structure": "a measured one from the Crystallography Open Database"}, "values": {"bulk_modulus_in_GPa": 72, "shear_modulus_in_GPa": 42, "Young's_modulus_in_GPa": 105}, "notes_on_the_results": {"notes": ["Elastic constants in GPa (atoms relaxed under strains of about 1%, x along a and y in the plane of a and b): C₁₁ = 135, C₁₂ = 41.6, C₁₃ = 49.1, C₂₂ = 131, C₂₃ = 38.4, C₃₃ = 121, C₄₄ = 38.0, C₅₅ = 43.3, C₆₆ = 42.6.", "A polycrystal, by Hill's mean: bulk modulus 71.6 GPa, shear modulus 41.9 GPa, Young's modulus 105 GPa, Poisson's ratio 0.26."]}, "run_times": {"this_calculation": ["The learned potential PET-OMat, finite-difference Hessian to precondition DFT's relaxation, 7 runs (20 atoms): 9 to 11 s each on 4 vCPUs (AMD EPYC), summing to 72 s.", "VASP, vdW-DF2 relaxation in a fixed cell for the elastic constants, 7 runs (20 atoms, 72 k-points): from 2.2 min (2 steps) to 4.0 min (3 steps) on 32 vCPUs, summing to 20 min.", "Together these used 11 vCPU-hours."]}}